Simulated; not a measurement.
{"formula": "C24H20O4PRe", "space_group": "I-4", "property": "band gap under pressure", "method": {"name": "r²SCAN+rVV10, from cells of slightly less and more volume with the shape and atoms relaxed, at 0 K", "program": "dft", "known_error": "In our tests of r²SCAN on nine mostly stiff crystals without moments, the gap's dE/d ln V was on average 1.0 eV from the measured one and its dE/dP 7 meV per GPa, though a soft crystal's error per GPa can be many times that."}, "notes": ["Its molecules, chains or layers are only weakly bound to one another, so the modulus, and any slope per GPa, is rough.", "The slopes leave out spin–orbit coupling, which can change them.", "The remaining notes are on the crystal's structure and ground state.", "In a crystal of molecules, the gap in r²SCAN+rVV10 was typically 35 to 45% narrower than by G₀W₀ in our tests."], "caution": "Some of these results are doubtful; see the notes after them.", "structure": {"cell": {"a": 12.287, "c": 6.788}, "sites": [["Re", "2a", 0, 0, 0], ["H", "8g", 0.0107, 0.261, 0.2963], ["H", "8g", 0.0324, 0.6661, 0.9554], ["H", "8g", 0.0836, 0.8623, 0.523], ["H", "8g", 0.0942, 0.2357, 0.7388], ["H", "8g", 0.2209, 0.7916, 0.7556], ["C", "8g", 0.0481, 0.7058, 0.3985], ["C", "8g", 0.054, 0.3519, 0.962], ["C", "8g", 0.0708, 0.5945, 0.4052], ["C", "8g", 0.1025, 0.7762, 0.5251], ["C", "8g", 0.1254, 0.2967, 0.8392], ["C", "8g", 0.18, 0.7363, 0.6558], ["P", "2c", 0, 0.5, 0.25], ["O", "8g", 0.1054, 0.9552, 0.852]], "relaxed_in": "r²SCAN+rVV10", "starting_structure": "a measured one from the Crystallography Open Database"}, "values": {"gap_slope_with_pressure_meV_per_GPa": null, "gap_slope_with_log_volume_eV": null, "least_direct_gap_slope_with_log_volume_eV": 0.15, "hydrostatic_bulk_modulus_GPa": 13.4}, "ground_state": {"method": "r²SCAN+rVV10", "program": "dft", "energy_above_hull_meV_per_atom": 208, "band_gap_eV": 4.12, "band_gap_with_spin_orbit_eV": 4.11, "magnetic_order": "none"}, "notes_on_the_results": {"notes": ["With 2% less and more volume (steps of 0.02 in ln V), and the shape and atoms relaxed, the pressure changes by +0.28 and −0.25 GPa, which is a bulk modulus of 13.4 GPa. Each 1% of volume changes a by 0.04% and c by 0.92%.", "The r²SCAN+rVV10 gap changes by −31 meV when squeezed and by +19 meV when stretched. Those make no single slope. The squeezed side alone gives a dE/d ln V of 1.54 eV and the stretched side 0.95, and neither counts as a result.", "The least direct gap changes by −3 meV when squeezed and by +3 meV when stretched, so its dE/d ln V is 0.15 eV and its dE/dP is −10.9 meV per GPa.", "A slope of under 1 eV in the volume is within the method's error, so even its sign is unsure.", "The remaining notes are on the crystal's structure and ground state.", "The crystal's relaxation moved far from the starting structure."]}, "run_times": {"this_property": ["r²SCAN+rVV10 relaxation in a fixed cell, 7 runs (50 atoms, 81 k-points): from 15 s (2 steps) to 30 s (8 steps) on 16 vCPUs, summing to 2.6 min.", "r²SCAN+rVV10 single point with band energies, 3 runs (50 atoms, 24 k-points, bands at 38 k-points): 13 to 17 s each on 16 vCPUs (AMD EPYC), summing to 44 s.", "Together these used 54 vCPU-minutes."]}}